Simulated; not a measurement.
{"formula": "AgAlTeSe", "space_group": "I2_12_12_1", "property": "point defect", "of": {"defect": "Si on Al's site"}, "method": {"name": "r²SCAN+rVV10 supercell at one k-point, searched from several starting structures in PBEsol, corrected for its size, and set against HSE06's band edges", "program": "VASP 6.6.1, with our DFT code for the band edges and the permittivity, and pydefect 0.10.1 for the correction"}, "notes": ["Charges from +1 to −1 were calculated, in a supercell of 48 atoms whose images lie 11.4 Å apart. There, at one mean-value k-point, away from Γ, VASP relaxed twelve defect structures with PBEsol, and then, with r²SCAN+rVV10, the best at each charge that the defect held. A relaxation stops, often at its first step in the second functional, once it is predicted to gain under 4 meV more in the first or 8 meV in the second, and that gain is counted. One that runs out of steps may have up to 50 meV left. The size correction (after Kumagai and Oba) uses a static permittivity of 8.8 to 9.2 by axis.", "Only the nearest neighbours are listed, so longer bonds may be left out.", "The remaining notes are on the crystal's structure and ground state.", "r²SCAN+rVV10 puts Cu's and Ag's filled d levels too high, so such a compound's gap is typically 0.6 to 1.1 eV too narrow, and can close.", "With spin–orbit coupling a gap in r²SCAN+rVV10 is usually too narrow, so it needn't be nearer the real one than the gap without."], "caution": "Some of these results are doubtful; see the notes after them.", "values": {"host_band_gap_eV": 2.07, "stable_charges": [1, -1], "transition_levels": [{"charges": "+1/-1", "above_valence_band_eV": 1.71, "below_conduction_band_eV": 0.36}], "formation_energy_with_fermi_level_at_valence_band_top_eV": {"+1": -0.4, "0": 1.42, "-1": 3.02}, "formation_energy_with_fermi_level_in_mid_gap_eV": 0.63, "growth_for_these_energies": {"favours_the_defect": "most", "chemical_potentials_from_elements_at_0_K_eV": {"Si": 0.0, "Al": -1.23}, "in_equilibrium_with": ["the phases into which the crystal would decompose, in its place", "solid AgAlTe₂ from the Materials Project", "solid Ag₂Te from our own calculations", "solid Si₂Te₃ from our own calculations"]}, "capture_of_a_carrier": {"charge_before": -1, "captures": "hole", "zero_phonon_line_eV": 1.61, "relaxation_energy_eV": 0.69, "mean_phonon_energy_meV": null, "huang_rhys_factor": null, "classical_barrier_to_nonradiative_capture_eV": null, "emission_peak_if_radiative_eV": 0.92, "emission_width_at_300_K_eV": 0.45}}, "structure": {"cell": {"a": 6.078, "b": 6.281, "c": 11.382}, "sites": [["Ag", "4c", 0, 0.25, 0.1107], ["Al", "4c", 0, 0.25, 0.6164], ["Te", "4a", 0.7328, 0, 0.25], ["Se", "4b", 0.25, 0.9593, 0]], "relaxed_in": "r²SCAN+rVV10", "starting_structure": "a calculated one, made by putting other elements into a structure from the Materials Project or the Crystallography Open Database and relaxing it with the learned potential PET-OMat"}, "ground_state": {"method": "r²SCAN+rVV10", "program": "our DFT code", "energy_above_hull_meV_per_atom": 27, "magnetic_order": "none"}, "notes_on_the_results": {"notes": ["Aligned by the mean electrostatic potential, HSE06's valence-band top lies 0.36 eV below r²SCAN+rVV10's, and its conduction-band bottom 0.14 eV above r²SCAN+rVV10's, whose gap is 1.57 eV with the supercell's settings. These values leave out spin–orbit coupling, which narrows the ground state's gap by 0.14 eV. Unless it is said below, a deep level stays put while those edges move, so its depth changes by that edge's shift.", "The level (+1/−1) takes more than one electron at once (negative U), and there the charge 0 lies 0.10 eV higher.", "At a charge of +1, it has 2 Se at 2.32 Å and 2 Te at 2.53 Å, where Al had 2 Se at 2.41 Å and 2 Te at 2.60 Å. At a charge of −1, it has 1 Se at 2.47 Å, 2 Te at 2.69 Å and 1 Ag at 2.85 Å, where Al had 2 Se at 2.41 Å and 2 Te at 2.60 Å (of which 1 Se is now 4.07 Å away), and lies 1.9 Å off the site.", "These energies put the crystal 27 meV per atom above its competing phases of other formulas, which is within the functional's error, so it is taken as level with them, which narrows the chemical potentials' range or fixes them.", "At a charge of −1 the defect can capture a hole from the valence-band top, which frees 1.61 eV. The atoms then rearrange, by 14.3 amu^½ Å in mass-weighted distance, and give 0.69 eV to phonons, so the emission peaks at 0.92 eV. Of that relaxation, 0.05 eV is the correction for the cell's size, mostly for the ions' polarisation beyond it. The motion and its forces are only those within the cell. An atom moves by 1.5 Å or more, so that distance is too long if a like site lies nearer. By the forces that set off that motion, the phonons' mean energy is 13 meV, and so the Huang–Rhys factor is 51. That makes the band 0.23 eV wide at half its height in the cold, and 0.45 eV at 300 K. The two states' parabolas cross 0.31 eV up, which is the classical barrier to capture without light. Any error in HSE06's gap passes into these energies. This capture is at the level (0/−1), 1.61 eV above the valence-band top and 0.46 eV below the conduction-band bottom. That isn't among the levels above, since the state at a charge of 0 misses being stable by 0.10 eV where it comes nearest. In that state, with one unpaired electron and 61% of the atoms' spin on one Si and two Se, it has 2 Se at 2.44 to 2.47 Å and 2 Te at 2.62 Å, where Al had 2 Se at 2.41 Å and 2 Te at 2.60 Å. One pair of parabolas doesn't describe so long a move, so the phonons' energy, the Huang–Rhys factor and the barrier can't be trusted. In our tests in GaN, this method's emission peaks were 0.15 to 0.9 eV too low.", "These further numbers aren't settled. At a charge of 0 the search for a trapped electron found one that is bound by 0.36 eV, but only 23% of it lies on its leading atom. The distortion that traps the electron costs 0.41 eV, so that its light would peak at 1.30 eV.", "With the Fermi level less than 0.40 eV above the valence-band top its energy is below zero, so it would form until it had pushed the Fermi level back."], "on_the_method": {"known_error": "Twenty donors' levels were 0.15 eV from measured ones on average, but the seven deeper than 0.1 eV were 0.4 off and the worst 1.4; formation energies were 0.5 eV off for Schottky and Frenkel pairs, nearly all in halides, and a like calculation of neutral oxygen vacancies was 0.8 eV off."}}, "run_times": {"this_property": ["Our DFT code, r²SCAN single point, 2 runs (8 atoms): 12 s (48 k-points) and 19 s (180 k-points) on 4 vCPUs (AMD EPYC).", "Our DFT code, r²SCAN single point with band energies, 2 runs (8 atoms, 48 k-points): 9 s (bands at 4 k-points) and 21 s (bands at 76 k-points) on 4 vCPUs (AMD EPYC).", "Our DFT code, HSE06 single point with band energies (8 atoms, 48 k-points, bands at 2 k-points): 57 s on 16 vCPUs (AMD EPYC).", "Our DFT code, r²SCAN single point with band energies (8 atoms, 5×5×5 k-mesh, bands at 4 k-points): 12 s on 4 vCPUs (AMD EPYC).", "Our DFT code, r²SCAN DFPT Γ-point phonons, permittivity and Born charges with their ground state (8 atoms, 72 k-points, 6×6×6 k-mesh for the density and further k-points of its own for the field's response): 56 s on 16 vCPUs (AMD EPYC).", "pydefect, finite-size charge corrections, 15 runs: 2 to 3 s each on 4 vCPUs (Intel Xeon), summing to 36 s.", "Its runs, timed or not, include those on the perfect crystal, and any on an element, but not those behind its hull of competing phases."]}}